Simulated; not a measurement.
{"formula": "TlIn5S8", "space_group": "Cm", "property": "effective masses", "method": {"name": "r²SCAN without spin–orbit coupling or phonons, as the bare bands' conductivity masses, averaged over each edge's carriers at 300 K", "program": "The DFT code and BoltzTraP2 26.3.1", "known_error": "In our tests against HSE06 with spin–orbit coupling, r²SCAN's mean masses were 8% off for the electrons of 12 semiconductors and 13% off for the holes of nine, which were mostly too light."}, "notes": ["A carrier's mass is the harmonic mean over directions.", "The distance to the next band is the least at one k-point, among the states within 0.1 eV of the edge.", "Coordinates of k are in the reciprocal axes of the conventional cell.", "The remaining notes are on the crystal's structure and ground state.", "The gap in r²SCAN is typically 20 to 30% too narrow, by our tests."], "caution": "Some of these results are doubtful; see the notes after them.", "structure": {"cell": {"a": 19.226, "b": 3.874, "c": 9.299, "beta": 103.26}, "sites": [["Tl", "2a", 0, 0, 0], ["In", "2a", 0.1143, 0, 0.4263], ["In", "2a", 0.1835, 0, 0.8516], ["In", "2a", 0.4685, 0, 0.5159], ["In", "2a", 0.7571, 0, 0.18], ["In", "2a", 0.8256, 0, 0.6112], ["S", "2a", 0.0545, 0, 0.6422], ["S", "2a", 0.2304, 0, 0.3619], ["S", "2a", 0.3023, 0, 0.0408], ["S", "2a", 0.401, 0, 0.734], ["S", "2a", 0.5386, 0, 0.3016], ["S", "2a", 0.6337, 0, 0.9907], ["S", "2a", 0.7079, 0, 0.6702], ["S", "2a", 0.8834, 0, 0.3932]], "relaxed_in": "r²SCAN", "starting_structure": "a calculated one from the Materials Project"}, "values": {"electron_mass_mₑ": 0.59, "electron_masses_by_direction_mₑ": {"along b": 0.37, "at 2° from c": 0.59, "at 2° from the normal to the bc plane": 1.5}, "electron_density_of_states_mass_mₑ": 0.84, "effective_density_of_conduction_states_at_300_K_per_cm3": 1.9e+19, "conduction_bottom_at": "zone-boundary point k = (1, 0, 0)", "distance_to_the_next_conduction_band_eV": 0.54, "hole_mass_mₑ": 1.7, "hole_masses_by_direction_mₑ": {"at 13° from c": 0.95, "along b": 1.9, "at 13° from the normal to the bc plane": 5.4}, "hole_density_of_states_mass_mₑ": 3.9, "effective_density_of_valence_states_at_300_K_per_cm3": 1.9e+20, "valence_top_at": "near k = (1, 0.18, 0)", "distance_to_the_next_valence_band_eV": 0.01}, "ground_state": {"method": "r²SCAN", "program": "dft", "energy_above_hull_meV_per_atom": 6, "magnetic_order": "none"}, "notes_on_the_results": {"notes": ["HSE06 puts the conduction bottom at Γ, so the electrons' masses may differ from these."]}, "run_times": {"this_property": ["r²SCAN single point with band energies, 6 runs (14 atoms, 36 k-points): from 15 s (bands at 60 k-points) to 61 s (bands at 320 k-points) on 16 vCPUs (Intel Xeon), summing to 3.7 min.", "r²SCAN single point with band energies (14 atoms, 36 k-points, bands at 1 k-point): 23 s on 4 vCPUs (Intel Xeon).", "BoltzTraP2, band interpolation and Boltzmann transport (14 atoms, 8 bands, 706 irreducible k-points): 29 s on 4 vCPUs (AMD EPYC).", "Together these used 63 vCPU-minutes."]}}